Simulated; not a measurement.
{"series": "Wet etching of Si(CH₃)(OH)₂–OSiH₃, with 2 further water molecules", "what_changes": "the etchant", "about": "These values are gathered from the members' own records, and the series may have further members that aren't given here. A pair of members is compared in the methods that have both. The methods disagree on it if two put it in opposite orders, each by more than any stated margin, and it's otherwise too close to tell if one is within that margin. Signs are counted likewise. A percentage is null where the mean size is within the margin. Agreement between methods doesn't show that they're right.", "quantities": [{"quantity": "the free-energy barrier at 25 °C, in kJ/mol, as the largest rise from the separate reactants, their complex or an intermediate", "methods_and_checks": ["Each cluster is a free molecule, whose name gives the bond that breaks after a dash, or as atoms 1 and 2 of its SMILES, and one step's rate isn't a film's etch rate. The functionals' values are def2-TZVPD single points by PySCF 2.15.1, in SMD water unless another continuum is named, on B3LYP-D4's structures, which a learned potential proposed, and with B3LYP-D4's vibrations. Any CCSD(T) is Psi4 1.11's DLPNO, with MP2's correction to the basis limit and ωB97M-V's solvation. The separate reactants are the cluster alone, and the etchant with its waters, each at 1 mol/L but for water, which is pure. Every method's barrier is along the path whose top is the lowest found by ωB97M-V, though it may start from a minimum beside that path, and every method's highest free energy is on that same path, which needn't be the lowest by the other methods. These calculations missed their check against measurements. ωB97M-V's barriers are 13 kJ/mol (17%) off on average for molecules in water, and order 49 of 53 clearly different pairs rightly, but its differences are about as far off as the measured ones are large. Against films' etch rates it's 27 kJ/mol (30%) off for Si, Ge and their compounds, and 44 (54%) too low for metals' oxides. It orders only 24 of 35 clear pairs of films rightly, and wrongly makes nitride faster than silica in dilute HF, and Ge slower than Si in H₂O₂.", {"for": ["OH⁻", "H₃O⁺ (hydrolysis)"], "about": "Water's own path also runs in such a bath, so a barrier above water's doesn't mean that this etchant slows the step."}, {"for": ["H₃O⁺ (hydrolysis)"], "about": "H₃O⁺ has to stay beside the bond, and one of its own few waters attacks, so its barrier is probably higher than in a bath. "}], "members": [{"member": "water", "note": "Associative.", "ωB97M-V": 116.5, "PBE0-D3(BJ)": 109.5, "r²SCAN-D4": 99.4, "LC-ωPBE-D3(BJ)": 115.9, "CCSD(T)": 128.1, "ωB97M-V in C-PCM": 124.6}, {"member": "OH⁻", "note": "Associative.", "ωB97M-V": 54.5, "PBE0-D3(BJ)": 60.1, "r²SCAN-D4": 54.1, "LC-ωPBE-D3(BJ)": 58.9, "CCSD(T)": 58.5, "ωB97M-V in C-PCM": 47.9}, {"member": "H₃O⁺ (hydrolysis)", "note": "Associative.", "PBE0-D3(BJ)": 88.5, "r²SCAN-D4": 87.4, "LC-ωPBE-D3(BJ)": 89.8, "CCSD(T)": 92.3, "ωB97M-V in C-PCM": 81.1}, {"member": "HF", "note": "Associative.", "ωB97M-V": 69.6, "PBE0-D3(BJ)": 69.1, "r²SCAN-D4": 56.8, "LC-ωPBE-D3(BJ)": 73.4, "CCSD(T)": 79.6, "ωB97M-V in C-PCM": 81.2}, {"member": "F⁻", "note": "Associative.", "ωB97M-V": 47.7, "PBE0-D3(BJ)": 52.1, "r²SCAN-D4": 45.4, "LC-ωPBE-D3(BJ)": 57.7, "CCSD(T)": 48.5, "ωB97M-V in C-PCM": 47.8}, {"member": "HF₂⁻", "note": "Associative.", "ωB97M-V": 64.2, "PBE0-D3(BJ)": 68.8, "r²SCAN-D4": 58.9, "LC-ωPBE-D3(BJ)": 72.6, "CCSD(T)": 70.6, "ωB97M-V in C-PCM": 65.5}, {"member": "H₃PO₄", "note": "Associative.", "ωB97M-V": 83.8, "PBE0-D3(BJ)": 78.0, "r²SCAN-D4": 75.4, "LC-ωPBE-D3(BJ)": 79.8, "ωB97M-V in C-PCM": 82.7}]}, {"quantity": "the path's highest free energy above the separate reactants at 25 °C, in kJ/mol", "methods_and_checks": ["Each cluster is a free molecule, whose name gives the bond that breaks after a dash, or as atoms 1 and 2 of its SMILES, and one step's rate isn't a film's etch rate. The functionals' values are def2-TZVPD single points by PySCF 2.15.1, in SMD water unless another continuum is named, on B3LYP-D4's structures, which a learned potential proposed, and with B3LYP-D4's vibrations. Any CCSD(T) is Psi4 1.11's DLPNO, with MP2's correction to the basis limit and ωB97M-V's solvation. The separate reactants are the cluster alone, and the etchant with its waters, each at 1 mol/L but for water, which is pure. Every method's barrier is along the path whose top is the lowest found by ωB97M-V, though it may start from a minimum beside that path, and every method's highest free energy is on that same path, which needn't be the lowest by the other methods. These calculations missed their check against measurements. ωB97M-V's barriers are 13 kJ/mol (17%) off on average for molecules in water, and order 49 of 53 clearly different pairs rightly, but its differences are about as far off as the measured ones are large. Against films' etch rates it's 27 kJ/mol (30%) off for Si, Ge and their compounds, and 44 (54%) too low for metals' oxides. It orders only 24 of 35 clear pairs of films rightly, and wrongly makes nitride faster than silica in dilute HF, and Ge slower than Si in H₂O₂.", {"for": ["OH⁻", "H₃O⁺ (hydrolysis)"], "about": "Water's own path also runs in such a bath, so a barrier above water's doesn't mean that this etchant slows the step."}, {"for": ["H₃O⁺ (hydrolysis)"], "about": "H₃O⁺ has to stay beside the bond, and one of its own few waters attacks, so its barrier is probably higher than in a bath. "}], "members": [{"member": "water", "ωB97M-V": 116.5, "PBE0-D3(BJ)": 109.5, "r²SCAN-D4": 99.4, "LC-ωPBE-D3(BJ)": 115.9, "CCSD(T)": 128.1, "ωB97M-V in C-PCM": 124.6}, {"member": "OH⁻", "ωB97M-V": 38.0, "PBE0-D3(BJ)": 41.5, "r²SCAN-D4": 33.3, "LC-ωPBE-D3(BJ)": 45.7, "CCSD(T)": 41.4, "ωB97M-V in C-PCM": 26.3}, {"member": "H₃O⁺ (hydrolysis)", "PBE0-D3(BJ)": 88.5, "r²SCAN-D4": 87.4, "LC-ωPBE-D3(BJ)": 89.8, "CCSD(T)": 92.3, "ωB97M-V in C-PCM": 81.1}, {"member": "HF", "ωB97M-V": 69.6, "PBE0-D3(BJ)": 69.1, "r²SCAN-D4": 56.8, "LC-ωPBE-D3(BJ)": 73.4, "CCSD(T)": 79.6, "ωB97M-V in C-PCM": 81.2}, {"member": "F⁻", "ωB97M-V": 47.7, "PBE0-D3(BJ)": 52.1, "r²SCAN-D4": 41.7, "LC-ωPBE-D3(BJ)": 57.7, "CCSD(T)": 48.5, "ωB97M-V in C-PCM": 47.8}, {"member": "HF₂⁻", "ωB97M-V": 64.2, "PBE0-D3(BJ)": 68.8, "r²SCAN-D4": 58.9, "LC-ωPBE-D3(BJ)": 72.6, "CCSD(T)": 70.6, "ωB97M-V in C-PCM": 65.5}, {"member": "H₃PO₄", "ωB97M-V": 83.8, "PBE0-D3(BJ)": 78.0, "r²SCAN-D4": 75.4, "LC-ωPBE-D3(BJ)": 79.8, "ωB97M-V in C-PCM": 82.7}]}, {"quantity": "the free energy of the whole reaction with the neutral reagent, between separate molecules with no explicit water at 25 °C, in kJ/mol", "methods_and_checks": ["Each cluster is a free molecule, whose name gives the bond that breaks after a dash, or as atoms 1 and 2 of its SMILES, and one step's rate isn't a film's etch rate. The functionals' values are def2-TZVPD single points by PySCF 2.15.1, in SMD water unless another continuum is named, on B3LYP-D4's structures, which a learned potential proposed, and with B3LYP-D4's vibrations. Any CCSD(T) is Psi4 1.11's DLPNO, with MP2's correction to the basis limit and ωB97M-V's solvation. The separate reactants are the cluster alone, and the etchant with its waters, each at 1 mol/L but for water, which is pure.", "Against eight measured equilibria, ωB97M-V's net reactions are 28 kJ/mol (109%) too favourable for the four in which HF replaces a borate's OH, and 6 (47%) off on average for the rest.", {"for": ["HF"], "about": "Against the NBS tables (Wagman et al., J. Phys. Chem. Ref. Data 11, Suppl. 2, 1982), ωB97M-V in SMD hydrates a lone HF 14 kJ/mol (43%) too weakly, and a water 4 kJ/mol (16%) too strongly, which by itself makes the side with HF too high."}], "members": [{"member": "water", "ωB97M-V": 4.8, "PBE0-D3(BJ)": 5.0, "r²SCAN-D4": 4.0, "LC-ωPBE-D3(BJ)": 6.6, "CCSD(T)": 6.9, "ωB97M-V in C-PCM": 5.6}, {"member": "HF", "ωB97M-V": -34.7, "PBE0-D3(BJ)": -32.7, "r²SCAN-D4": -36.9, "LC-ωPBE-D3(BJ)": -32.0, "CCSD(T)": -32.4, "ωB97M-V in C-PCM": -31.3}, {"member": "H₃PO₄", "ωB97M-V": 5.0, "PBE0-D3(BJ)": 4.6, "r²SCAN-D4": 5.5, "LC-ωPBE-D3(BJ)": 4.6, "CCSD(T)": 5.8, "ωB97M-V in C-PCM": 3.8}], "agreement": {"margin": 4.0, "all methods": {"on_each_member's_sign": {"agree": 1, "disagree": 0, "too_close_to_tell": 2}, "on_each_pair's_order": {"agree": 2, "disagree": 0, "too_close_to_tell": 1}}, "PBE0-D3(BJ) against ωB97M-V": {"on_each_member's_sign": {"agree": 3, "disagree": 0}, "on_each_pair's_order": {"agree": 2, "disagree": 0, "too_close_to_tell": 1}, "mean_difference": 0.6, "mean_absolute_difference_as_percent_of_the_mean_size": 5.8, "mean_absolute_difference_in_changes_between_members_as_percent_of_their_mean_size": 6.0}, "r²SCAN-D4 against ωB97M-V": {"on_each_member's_sign": {"agree": 2, "disagree": 0, "too_close_to_tell": 1}, "on_each_pair's_order": {"agree": 2, "disagree": 0, "too_close_to_tell": 1}, "mean_difference": -0.833, "mean_absolute_difference_as_percent_of_the_mean_size": 7.9, "mean_absolute_difference_in_changes_between_members_as_percent_of_their_mean_size": 6.8}, "LC-ωPBE-D3(BJ) against ωB97M-V": {"on_each_member's_sign": {"agree": 3, "disagree": 0}, "on_each_pair's_order": {"agree": 2, "disagree": 0, "too_close_to_tell": 1}, "mean_difference": 1.37, "mean_absolute_difference_as_percent_of_the_mean_size": 11.0, "mean_absolute_difference_in_changes_between_members_as_percent_of_their_mean_size": 7.8}, "CCSD(T) against ωB97M-V": {"on_each_member's_sign": {"agree": 3, "disagree": 0}, "on_each_pair's_order": {"agree": 2, "disagree": 0, "too_close_to_tell": 1}, "mean_difference": 1.73, "mean_absolute_difference_as_percent_of_the_mean_size": 11.7, "mean_absolute_difference_in_changes_between_members_as_percent_of_their_mean_size": 3.8}, "ωB97M-V in C-PCM against ωB97M-V": {"on_each_member's_sign": {"agree": 2, "disagree": 0, "too_close_to_tell": 1}, "on_each_pair's_order": {"agree": 2, "disagree": 0, "too_close_to_tell": 1}, "mean_difference": 1.0, "mean_absolute_difference_as_percent_of_the_mean_size": 12.1, "mean_absolute_difference_in_changes_between_members_as_percent_of_their_mean_size": 11.6}}}]}